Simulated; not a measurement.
{"formula": "Cu5O4(PO4)2", "space_group": "P2_1/c", "property": "relaxed structure and formation energy", "method": {"name": "r²SCAN", "program": "dft", "known_error": "On oxides and halides in our tests, it missed measured formation enthalpies by 0.07 eV per atom and volumes by 1% on average. Its competing phases and elements may have used any of our builds. Put on one zero, their energies agreed within 0.13 meV per atom in nine of ten, but about one magnetic run in fifty ended in another state."}, "notes": ["A learned potential took the relaxation's first steps, and DFT finished it. No distortion of lower symmetry was looked for, except any that an order of spins or orbitals brings, so the crystal may be unstable against one.", "The hull is built from a list of measured and predicted phases of these elements, in the same method. Most of those were relaxed by a learned potential and then loosely by DFT, which in a few left the potential's cell as it was.", "In our tests the cohesive energies of 22 transition metals missed by 0.4 eV per atom on average, and a compound carries its elements' errors in proportion.", "A label such as Cu1 counts that element's sites, in the structure's order.", "The formation energy is relative to fcc Cu, black P (measured enthalpies usually start from red P or else from white P, which lies higher) and O₂ molecules.", "Without a U, r²SCAN can turn an insulating oxide or halide with moments into a metal.", "r²SCAN can give a metal moments that are too large, or that the real one lacks, and can choose the wrong order."], "caution": "Some of these results are doubtful; see the notes after them.", "values": {"formation_energy_eV_per_atom": -1.196, "energy_above_hull_meV_per_atom": 111, "cohesive_energy_eV_per_atom": 4.37, "band_gap_eV": 0.0, "states_at_fermi_level_per_eV_per_atom": 0.13, "unenhanced_sommerfeld_coefficient_mJ_per_K2_per_mol_of_atoms": 0.31, "density_g_per_cm3": 4.68, "volume_Å3_per_atom": 10.67, "magnetic_order": "ferromagnetic", "kind_of_order_is_decided_in_this_method": false, "net_moment_μB_per_formula_unit": 1.0, "dimensions_of_bonding": 3, "is_polar": false, "nearest_neighbours_Å": {"P–O": 1.5, "Cu–O": 1.83}, "neighbours": {"Cu1 and Cu3": "6 O (4 at 1.83 to 1.90 and 2 at 2.47 to 2.64 Å)", "Cu2": "6 O (4 at 1.89 to 1.94 and 2 at 2.32 to 2.44 Å) [CuO₆ octahedron, uneven bonds, angles 71 to 105°]", "P": "4 O (1 at 1.50, 2 at 1.54 and 1 at 1.59 Å)", "O1 and O2": "3 Cu at 1.83 to 1.89 Å", "O3": "1 P at 1.59 Å and 2 Cu at 1.90 and 1.94 Å", "O4 and O5": "1 P at 1.54 Å and 2 Cu (1 at 1.83 to 1.89 and 1 at 2.44 to 2.47 Å)", "O6": "1 P at 1.50 Å and 3 Cu (1 at 2.32, 1 at 2.59 and 1 at 2.64 Å)"}, "shortest_distances_of_other_pairs_Å": {"Cu–Cu": 2.82}, "lowest_mixture_of_other_formulas": [{"formula": "Cu3(PO4)2", "space_group": "P-1", "share_of_atoms": 0.684, "formation_energy_eV_per_atom": -1.667, "structure_is_from": "the Materials Project"}, {"formula": "Cu3O4", "space_group": "P2_1/c", "share_of_atoms": 0.246, "formation_energy_eV_per_atom": -0.668, "structure_is_by_analogy": true}, {"formula": "O2", "space_group": "C2/m", "share_of_atoms": 0.07, "formation_energy_eV_per_atom": -0.028, "structure_is_from": "the Materials Project"}], "energy_above_that_mixture_meV_per_atom": 111}, "measured": ["Measured: volume 11.51 Å³/atom (diffraction)."], "structure": {"cell": {"a": 4.548, "b": 10.19, "c": 8.76, "beta": 92.48}, "sites": [["Cu", "2a", 0, 0, 0], ["Cu", "4e", 0.0308, 0.2367, 0.3665], ["Cu", "4e", 0.0492, 0.5693, 0.864], ["P", "4e", 0.4858, 0.6937, 0.3885], ["O", "4e", 0.135, 0.0868, 0.8299], ["O", "4e", 0.1427, 0.578, 0.0729], ["O", "4e", 0.262, 0.7161, 0.7921], ["O", "4e", 0.3022, 0.6184, 0.5026], ["O", "4e", 0.3295, 0.2051, 0.518], ["O", "4e", 0.3258, 0.1133, 0.2118]], "relaxed_in": "r²SCAN", "before_relaxation": {"source": "a calculated one from the Materials Project", "space_group": "P2_1/c", "cell": {"a": 4.589, "b": 10.33, "c": 8.937, "beta": 92.83}, "sites": [["Cu", "2a", 0, 0, 0], ["Cu", "4e", 0.0285, 0.237, 0.3679], ["Cu", "4e", 0.0475, 0.5685, 0.8626], ["P", "4e", 0.4858, 0.695, 0.3865], ["O", "4e", 0.136, 0.0869, 0.8315], ["O", "4e", 0.1449, 0.5791, 0.0711], ["O", "4e", 0.2676, 0.7132, 0.7894], ["O", "4e", 0.3013, 0.6219, 0.5003], ["O", "4e", 0.3263, 0.2048, 0.5208], ["O", "4e", 0.3312, 0.1138, 0.2135]]}}, "notes_on_the_results": {"notes": ["The states at the Fermi level are averaged over about 0.1 eV. Its bands overlap so little that this average may be what gives it most of them, so they and the Sommerfeld coefficient are only rough.", "Through its 6 O, Cu1 shares edges with 4 Cu, and corners with 2 Cu (Cu–O–Cu 109°) and 4 P. Through its 6 O, Cu2 shares edges with 4 Cu, and corners with 1 Cu (Cu–O–Cu 109°) and 4 P. Through its 6 O, Cu3 shares edges with 5 Cu, and corners with 3 P. Through its 4 O, P shares corners with 9 Cu.", "Another structure of this formula, one from the Materials Project in space group P-1, lies 19 meV per atom below the crystal. That structure has a formation energy of −1.215 eV per atom and 10.8 Å³ per atom, and is listed with 19 atoms in its primitive cell. On its own mesh of k-points, that structure's gap is 0.2 eV in r²SCAN (a full calculation may find another magnetic order, and a gap that differs by about 1 eV). The Materials Project or the COD lists a sample in that space group.", "The magnetic order is undecided, since the lowest states are too close to rank with confidence.", "It has no gap, as the valence and conduction bands overlap, by at least 0.06 eV."]}, "run_times": {"relaxation_and_ground_state": ["The learned potential PET-MAD, first guess at the structure, which DFT may not use (38 atoms): 18 s on 4 vCPUs (AMD EPYC).", "r²SCAN single point, 15 runs: from 5 s (38 atoms, 48 k-points, light settings) to 2.1 min (76 atoms, 108 k-points, spin-polarised) on 16 vCPUs, summing to 8.6 min.", "r²SCAN relaxation (38 atoms, 96 k-points, spin-polarised, 6 steps): 77 s on 16 vCPUs (AMD EPYC).", "r²SCAN single point with band energies, 5 runs (38 atoms, 216 k-points, spin-polarised): from 66 s (bands at 30 k-points) to 2.5 min (bands at 201 k-points) on 16 vCPUs (AMD EPYC), summing to 7.3 min.", "Together these used 4.6 vCPU-hours."]}}